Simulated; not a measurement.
{"formula": "CrSnTaO6", "space_group": "P-31c", "property": "a calculation that gave no result", "of": {"calculation": "magnetocrystalline anisotropy", "settings": {"functional": "r2SCAN", "self-consistent": false}}, "method": {"name": "magnetocrystalline anisotropy, for the crystal as relaxed in r²SCAN+U (U = 1 eV on Cr)", "program": "dft"}, "notes": ["The remaining notes are on the crystal's structure and ground state.", "In our tests on oxides, the gap in r²SCAN with a U missed measured ones by 0.5 eV on average, and was about as often too wide as too narrow.", "r²SCAN+U can choose the wrong magnetic order, or give one to a crystal that really has none."], "structure": {"cell": {"a": 5.161, "c": 8.7}, "sites": [["Cr", "2b", 0, 0, 0], ["Sn", "2c", "1/3", "2/3", 0.25], ["Ta", "2d", "2/3", "1/3", 0.25], ["O", "12i", 0.0121, 0.3386, 0.6266]], "relaxed_in": "r²SCAN+U (U = 1 eV on Cr)", "starting_structure": "a calculated one from the Alexandria database"}, "ground_state": {"method": "r²SCAN+U", "program": "dft", "energy_above_hull_meV_per_atom": 177, "magnetic_order": "antiferromagnetic"}, "notes_on_the_results": {"notes": ["The anisotropy is not settled, since the spins' response to spin–orbit coupling comes out unstable. An unstable response may be the method's fault, or the calculated collinear order may be no minimum."]}, "run_times": {"this_calculation": ["r²SCAN single point with force-theorem magnetic anisotropy, stopped by an error, 3 runs (36 atoms, 24 k-points, spin-polarised): 38 to 69 s each on 16 vCPUs (AMD EPYC), summing to 2.6 min."]}}